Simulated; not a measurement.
{"formula": "CaTi(SO4)3", "space_group": "R3c", "property": "surface energy and band edges", "of": {"face": "(0 1 -1 2)", "terminations": ["O, with O at 1.11 Å and S at 1.22 Å beneath it as cut", "O, with S at 1.40 Å beneath it as cut"]}, "method": {"name": "r²SCAN on a slab", "program": "dft"}, "notes": ["The cut breaks 2.5 Ca–O (2.31 Å) and 2.5 Ti–O (1.94 Å) bonds per nm², for the two new faces together.", "The slab's two sides differ, so its energy and stress are their means, and any pair of numbers is in the order of the terminations.", "The slab is bare and stoichiometric. A learned potential (PET-OMat) chose its cut.", "The remaining notes are on the crystal's structure and ground state.", "The gap in r²SCAN is typically 20 to 30% too narrow, by our tests."], "caution": "Some of these results are doubtful; see the notes after them.", "structure": {"cell": {"a": 8.645, "c": 23.01}, "sites": [["Ca", "6a", 0, 0, -0.0001], ["Ti", "6a", 0, 0, 0.2135], ["S", "18b", 0.0842, 0.3671, 0.282], ["O", "18b", 0.0292, 0.207, 0.5674], ["O", "18b", 0.0299, 0.2696, 0.9712], ["O", "18b", 0.1026, 0.21, 0.2629], ["O", "18b", 0.2201, 0.4518, 0.3302]], "relaxed_in": "r²SCAN", "starting_structure": "a calculated one from the Materials Project", "slab": {"atoms": 102, "thickness_A": 18.8, "surface_cell": {"a": 8.64, "b": 9.15, "gamma": 90.0}}}, "values": {"mean_surface_energy_J_per_m2": null, "ionisation_energy_eV": null, "electron_affinity_eV": null}, "ground_state": {"method": "r²SCAN", "program": "dft", "energy_above_hull_meV_per_atom": 0, "magnetic_order": "none"}, "notes_on_the_results": {"notes": ["As cut, the slab has an electric field inside, from a polar cut or from charge that passes between its sides, and it wasn't relaxed. Another termination of this face needn't have one. Such a field tilts a slab's levels, and makes its energy depend on its thickness. So its figures are unreliable, and none is given as a value."], "on_the_method": {"known_error": "None applies, since it gives no value."}}, "run_times": {"this_property": ["The learned potential PET-OMat, first guess at the structure, which DFT may not use (34 atoms): 10 s on 4 vCPUs (Intel Xeon).", "The learned potential PET-OMat, screening and relaxations of candidate slabs, 6 runs: from 4.2 min (at most 128 atoms, 1 face) to 17 min (at most 128 atoms, 8 faces) on 16 vCPUs (AMD EPYC), summing to 55 min.", "r²SCAN single point, 19 runs: from 16 s (34 atoms, 42 k-points) to 12 min (170 atoms, 24 k-points, cell with vacuum) on 16 vCPUs (AMD EPYC), summing to 63 min.", "r²SCAN single point, 4 runs (34 atoms, 36 k-points): 22 to 53 s each on 4 vCPUs (AMD EPYC), summing to 2.2 min.", "r²SCAN relaxation in a fixed cell, 2 runs (4 k-points, cell with vacuum): 2.5 min (102 atoms, 14 steps) and 2.6 min (170 atoms, 10 steps) on 16 vCPUs.", "r²SCAN single point with band energies (170 atoms, 6 k-points, bands at 14 k-points, cell with vacuum): 3.9 min on 16 vCPUs (AMD EPYC).", "r²SCAN single point with band energies, 2 runs (34 atoms, bands at 1 k-point): 14 s (16 k-points) and 19 s (25 k-points) on 4 vCPUs (AMD EPYC).", "HSE06 single point (34 atoms, 25 k-points): 34 s on 16 vCPUs (AMD EPYC).", "Together these used 34 vCPU-hours.", "These runs were for 7 cuts of its faces together."]}}